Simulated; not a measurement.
{"formula": "La3CuGe", "space_group": "C2/m", "property": "relaxed structure and formation energy", "method": {"name": "r²SCAN", "program": "dft", "known_error": "On alloys and other crystals with few anions or none in our tests, it missed measured formation enthalpies by 0.05 eV per atom and volumes by 1.5% on average. Its competing phases and elements may have used any of our builds. Put on one zero, their energies agreed within 0.13 meV per atom in nine of ten, but about one magnetic run in fifty ended in another state."}, "notes": ["A learned potential took the relaxation's first steps, and DFT finished it. No distortion of lower symmetry was looked for, except any that an order of spins or orbitals brings, so the crystal may be unstable against one.", "The hull is built from a list of measured and predicted phases of these elements, in the same method. Most of those were relaxed by a learned potential and then loosely by DFT, which in a few left the potential's cell as it was.", "In our tests the cohesive energies of 22 transition metals missed by 0.4 eV per atom on average, and a compound carries its elements' errors in proportion.", "The states at the Fermi level are averaged over about 0.1 eV.", "A label such as La1 counts that element's sites, in the structure's order.", "The formation energy is relative to double hcp La, fcc Cu and diamond Ge.", "Our list of phases has no other structure of this formula, so none was compared.", "r²SCAN can give a metal moments that are too large, or that the real one lacks, and can choose the wrong order."], "caution": "Some of these results are doubtful; see the notes after them.", "structure": {"cell": {"a": 15.773, "b": 4.231, "c": 8.78, "beta": 90.59}, "sites": [["La", "4i", 0.0389, 0, 0.3337], ["La", "4i", 0.2471, 0, 0.6835], ["La", "4i", 0.3943, 0, 0.0593], ["Cu", "4i", 0.2138, 0, 0.0565], ["Ge", "4i", 0.3878, 0, 0.4255]], "relaxed_in": "r²SCAN", "before_relaxation": {"source": "a calculated one from the Alexandria database", "space_group": "C2/m", "cell": {"a": 15.978, "b": 4.244, "c": 8.441, "beta": 90.09}, "sites": [["La", "4i", 0.0381, 0, 0.3296], ["La", "4i", 0.2459, 0, 0.6837], ["La", "4i", 0.3984, 0, 0.0411], ["Cu", "4i", 0.2139, 0, 0.0648], ["Ge", "4i", 0.3907, 0, 0.4215]]}}, "values": {"formation_energy_eV_per_atom": -0.446, "energy_above_hull_meV_per_atom": 79, "cohesive_energy_eV_per_atom": 4.36, "band_gap_eV": 0.0, "states_at_fermi_level_per_eV_per_atom": 0.78, "unenhanced_sommerfeld_coefficient_mJ_per_K2_per_mol_of_atoms": 1.83, "density_g_per_cm3": 6.27, "volume_Å3_per_atom": 29.3, "magnetic_order": "ferromagnetic", "kind_of_order_is_decided_in_this_method": false, "net_moment_μB_per_formula_unit": 1.25, "dimensions_of_bonding": 3, "is_polar": false, "nearest_neighbours_Å": {"Cu–Cu": 2.6, "La–Cu": 2.85, "La–Ge": 3.14, "La–La": 3.18}, "neighbours": {"La1": "5 La (1 at 3.18, 2 at 3.92 and 2 at 3.99 Å), 4 Ge (2 at 3.20 and 2 at 3.29 Å) and 1 Cu at 3.70 Å", "La2": "3 Ge (2 at 3.14 and 1 at 3.19 Å), 3 Cu (2 at 3.17 and 1 at 3.32 Å) and 7 La at 3.83 to 4.01 Å", "La3": "3 Cu (1 at 2.85 and 2 at 2.90 Å), 1 Ge at 3.22 Å and 6 La at 3.50 to 4.01 Å", "Cu": "2 Cu at 2.60 Å and 7 La at 2.85 to 3.70 Å", "Ge": "8 La at 3.14 to 3.29 Å"}, "shortest_distances_of_other_pairs_Å": {"Ge–Ge": 3.76}, "lowest_mixture_of_other_formulas": [{"formula": "La7Ge3", "space_group": "P6_3mc", "share_of_atoms": 0.444, "formation_energy_eV_per_atom": -0.696, "structure_is_from": "Alexandria"}, {"formula": "LaCu", "space_group": "Pnma", "share_of_atoms": 0.4, "formation_energy_eV_per_atom": -0.162, "structure_is_from": "the Materials Project"}, {"formula": "La4Ge3", "space_group": "I-43d", "share_of_atoms": 0.156, "formation_energy_eV_per_atom": -0.974, "structure_is_by_analogy": true}], "energy_above_that_mixture_meV_per_atom": 79}, "notes_on_the_results": {"notes": ["The magnetic order is undecided, since the lowest states are too close to rank with confidence."]}, "run_times": {"relaxation_and_ground_state": ["The learned potential PET-MAD, first guess at the structure, which DFT may not use (10 atoms): 10 s on 4 vCPUs (AMD EPYC).", "r²SCAN single point, 2 runs (10 atoms): 19 s (108 k-points, light settings) and 58 s (40 k-points, spin-polarised) on 4 vCPUs (Intel Xeon).", "r²SCAN single point, 19 runs (spin-polarised): from 14 s (10 atoms, 144 k-points, light settings) to 3.3 min (20 atoms, 72 k-points, light settings) on 16 vCPUs, summing to 24 min.", "r²SCAN relaxation (10 atoms, 144 k-points, spin-polarised, 7 steps): 1.8 min on 16 vCPUs (Intel Xeon).", "r²SCAN single point with band energies (10 atoms, 288 k-points, bands at 233 k-points, spin-polarised): 96 s on 16 vCPUs (Intel Xeon).", "Together these used 7.5 vCPU-hours."]}}